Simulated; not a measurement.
{"formula": "Bi7Ta3O18", "space_group": "P1", "property": "point defect", "of": {"defect": "Ta on Bi's site", "site": ["Bi", "1a", 0.6162, 0.8046, 0.616]}, "method": {"name": "HSE06 supercell at one k-point, with the atoms held where r²SCAN left them after a search in PBEsol, and corrected for its size", "program": "VASP 6.6.1, with our DFT code for the band gap and the permittivities, and pydefect 0.10.1 for the correction", "known_error": "This sort of defect wasn't checked systematically, but donors' levels deeper than 0.1 eV were 0.3 eV from measured ones on average, and anion vacancies' 0.5 eV."}, "notes": ["Charges from +2 to 0 were calculated, in a supercell of 112 atoms whose images lie 10.1 Å apart. There, at one mean-value k-point, away from Γ, VASP relaxed eleven defect structures with PBEsol, and then, with r²SCAN, the best at each charge that the defect held. A relaxation stops, often at its first step in the second functional, once it is predicted to gain under 4 meV more in the first or 8 meV in the second, and that gain is counted. One that runs out of steps may have up to 50 meV left. The size correction (after Kumagai and Oba) uses a static permittivity of 36 to 100 by axis. Of three sites it is on the one that is lowest at a charge of +2, by 0.28 and 1.73 eV in PBEsol. Its other charges were started only there, and on another site its levels may differ. Of the 14 sites that Bi has, only three were calculated.", "In such a compound of Bi and Ta, HSE06's gap may be too wide as well as too narrow, and the levels' depths err with it.", "The remaining notes are on the crystal's structure and ground state.", "With spin–orbit coupling a gap in r²SCAN is usually too narrow, so it needn't be nearer the real one than the gap without."], "caution": "Some of these results are doubtful; see the notes after them.", "structure": {"cell": {"a": 6.655, "b": 7.613, "c": 16.687, "alpha": 103.15, "beta": 94.23, "gamma": 90.06}, "sites": [["Bi", "1a", 0, 0, 0], ["Bi", "1a", 0.0025, 0.4811, 0.9764], ["Bi", "1a", 0.132, 0.0336, 0.5845], ["Bi", "1a", 0.1297, 0.5413, 0.6197], ["Bi", "1a", 0.2998, 0.9045, 0.7992], ["Bi", "1a", 0.3573, 0.3889, 0.7959], ["Bi", "1a", 0.4681, 0.7556, 0.016], ["Bi", "1a", 0.4751, 0.2534, 0.0173], ["Bi", "1a", 0.6162, 0.8046, 0.616], ["Bi", "1a", 0.6292, 0.2927, 0.5884], ["Bi", "1a", 0.669, 0.0984, 0.2009], ["Bi", "1a", 0.7206, 0.5939, 0.1897], ["Bi", "1a", 0.9013, 0.7033, 0.4116], ["Bi", "1a", 0.9587, 0.2159, 0.4048], ["Ta", "1a", 0.1915, 0.8427, 0.188], ["Ta", "1a", 0.1952, 0.341, 0.1902], ["Ta", "1a", 0.418, 0.4611, 0.4167], ["Ta", "1a", 0.4237, 0.9566, 0.4119], ["Ta", "1a", 0.828, 0.6462, 0.7936], ["Ta", "1a", 0.8334, 0.1417, 0.7908], ["O", "1a", 0.1228, 0.579, 0.7598], ["O", "1a", 0.1276, 0.1781, 0.7781], ["O", "1a", 0.1179, 0.505, 0.434], ["O", "1a", 0.1239, 0.9272, 0.4443], ["O", "1a", 0.1348, 0.5978, 0.2007], ["O", "1a", 0.1625, 0.3143, 0.0606], ["O", "1a", 0.1655, 0.739, 0.0616], ["O", "1a", 0.2421, 0.0777, 0.1605], ["O", "1a", 0.2882, 0.8222, 0.6656], ["O", "1a", 0.303, 0.9275, 0.2993], ["O", "1a", 0.3086, 0.9812, 0.9652], ["O", "1a", 0.3179, 0.3677, 0.2978], ["O", "1a", 0.316, 0.4717, 0.9347], ["O", "1a", 0.333, 0.3243, 0.6473], ["O", "1a", 0.3575, 0.2192, 0.4375], ["O", "1a", 0.4568, 0.9779, 0.5372], ["O", "1a", 0.4601, 0.563, 0.5369], ["O", "1a", 0.4711, 0.6983, 0.3952], ["O", "1a", 0.4912, 0.3664, 0.156], ["O", "1a", 0.4913, 0.7872, 0.1577], ["O", "1a", 0.5472, 0.1005, 0.8026], ["O", "1a", 0.553, 0.7032, 0.8035], ["O", "1a", 0.6449, 0.0378, 0.0725], ["O", "1a", 0.6947, 0.0068, 0.4012], ["O", "1a", 0.6992, 0.4034, 0.4058], ["O", "1a", 0.7378, 0.5294, 0.0644], ["O", "1a", 0.7766, 0.5397, 0.6687], ["O", "1a", 0.7744, 0.1382, 0.6723], ["O", "1a", 0.798, 0.41, 0.8208], ["O", "1a", 0.8812, 0.7813, 0.5385], ["O", "1a", 0.8872, 0.8817, 0.764], ["O", "1a", 0.9038, 0.1604, 0.912], ["O", "1a", 0.9113, 0.8939, 0.197], ["O", "1a", 0.9153, 0.2987, 0.2016], ["O", "1a", 0.9311, 0.7474, 0.9066], ["O", "1a", 0.9693, 0.2572, 0.533]], "relaxed_in": "r²SCAN", "starting_structure": "a measured one from the Crystallography Open Database"}, "values": {"host_band_gap_eV": 3.66, "stable_charges": [2, 0], "further_charges_may_be_stable": true, "transition_levels": [{"charges": "+2/0", "above_valence_band_eV": 3.01, "below_conduction_band_eV": 0.65}]}, "ground_state": {"method": "r²SCAN", "program": "our DFT code", "energy_above_hull_meV_per_atom": 3, "magnetic_order": "none"}, "notes_on_the_results": {"notes": ["VASP then ran HSE06 on four of the defect's structures and on the perfect cell, with the atoms held. Those are the states that were stable in r²SCAN or might become so, and the hybrid hasn't tested any other charge. The valence-band top is the perfect cell's highest level, moved by r²SCAN's step from its k-point to the true top, and the gap of 3.7 eV is HSE06's by our DFT code. These values leave out spin–orbit coupling, which narrows the ground state's gap by 0.33 eV.", "As the Fermi level rises through the gap, the defect's charge goes from +2 to 0. (+2/0) lies 3.01 eV above the valence-band top and 0.65 eV below the conduction-band bottom. It takes more than one electron at once, but there the charge +1 lies 0.09 eV higher, so near that a negative U isn't shown. No negative state was found to be stable in the gap.", "Counting from the valence-band top, the study from r²SCAN's energies, in the same gap, has (+2/0) at 3.04 eV.", "At a charge of +2, it has 6 O at 1.93 to 2.09 Å, where Bi had 6 O at 2.21 to 2.68 Å, and 2 O atoms have moved 0.8 Å towards the defect's site. At a charge of 0, it has 6 O at 1.90 to 2.13 Å, where Bi had 6 O at 2.21 to 2.68 Å, and 2 O atoms have moved 0.7 to 0.8 Å towards the defect's site.", "Where Ta has a partly filled d or f shell, its levels are less sure, since its structures and spins are r²SCAN's, and a hybrid too can misplace such a shell. No run was made at a negative charge, since the search stops where PBEsol shows no level of the defect's own for more electrons, so such a state isn't ruled out.", "Places off the site weren't searched at a charge of +2, and so small an ion may lie lower at one. Only the nearest neighbours are listed, so longer bonds may be left out.", "The remaining notes are on the crystal's structure and ground state.", "The ground state's band edges weren't searched for again with spin–orbit coupling, so its gap with that may be too wide.", "Without spin–orbit coupling, a wide gap in r²SCAN of an oxide of Bi is typically within about 10% of the measured edge of absorption."]}, "run_times": {"this_property": ["Our DFT code, r²SCAN single point (56 atoms, 12 k-points): 28 s on 16 vCPUs (AMD EPYC).", "Our DFT code, HSE06 single point with band energies (56 atoms, 9 k-points, bands at 3 k-points): 6.4 min on 32 vCPUs (AMD EPYC).", "Our DFT code, r²SCAN single point with band energies (56 atoms, 32 k-points, bands at 4 k-points): 45 s on 16 vCPUs (AMD EPYC).", "Our DFT code, r²SCAN DFPT Γ-point phonons, permittivity and Born charges with their ground state (56 atoms, 12 k-points, further k-points of its own for the field's response): 12 min on 16 vCPUs (AMD EPYC).", "pydefect, finite-size charge corrections, 17 runs: 2 to 12 s each on 4 vCPUs, summing to 62 s.", "Its runs, timed or not, include those on the perfect crystal, and the semilocal search for the defect's structures."]}}